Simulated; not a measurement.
{"formula": "Sr2YPdO6", "space_group": "P2_1/c", "property": "plasma frequency and Fermi velocity", "method": {"name": "r²SCAN", "program": "The DFT code and BoltzTraP2 26.3.1", "known_error": "In our tests on 28 metals, its plasma frequencies missed the measured ones by 13% in the median and were mostly too high, most of all in the magnets Fe and FeSn, at 1.7 and 2.6 times the measured."}, "notes": ["BoltzTraP2 interpolated the bands from 534 irreducible k-points. The sums over the Fermi surface are at 300 K, without spin–orbit coupling. The plasma frequency is Drude's, unscreened. All electrons are taken to have one mean free path λ, which isn't calculated. Correlations that make electrons heavier are left out.", "These are the figures of the magnetic order that is given, and can change much with that order.", "The remaining notes are on the crystal's structure and ground state.", "Without a U, r²SCAN can turn an insulating oxide or halide with moments into a metal.", "r²SCAN can give a metal moments that are too large, or that the real one lacks, and can choose the wrong order."], "values": {"plasma_frequency_eV": 1.13, "rms_fermi_velocity_1e5_m_per_s": 1.12, "resistivity_times_mean_free_path_1e-16_ohm_m2": 46.3, "lowest_plasma_frequency_eV": 1.07, "highest_plasma_frequency_eV": 1.2, "resistivity_times_mean_free_path_along_best_axis_1e-16_ohm_m2": 43.0, "resistivity_times_mean_free_path_along_worst_axis_1e-16_ohm_m2": 50.4, "spin_polarisation_of_current_percent": -100}, "structure": {"cell": {"a": 5.773, "b": 5.802, "c": 9.964, "beta": 124.94}, "sites": [["Sr", "4e", 0.2588, 0.0345, 0.751], ["Y", "2a", 0, 0, 0], ["Pd", "2d", 0.5, 0, 0.5], ["O", "4e", 0.1941, 0.0158, 0.2647], ["O", "4e", 0.2668, 0.7018, 0.0373], ["O", "4e", 0.3399, 0.2278, 0.0381]], "relaxed_in": "r²SCAN", "starting_structure": "a calculated one from the Alexandria database"}, "ground_state": {"method": "r²SCAN", "program": "dft", "energy_above_hull_meV_per_atom": 56, "magnetic_order": "ferromagnetic"}, "notes_on_the_results": {"notes": ["The plasma frequency is 1.20 eV along b, 1.11 at 6° from a and 1.07 at 6° from the normal to the ab plane, with a root mean square of 1.13.", "The resistivity times λ is 43.0 × 10⁻¹⁶ Ω m² along b, 46.2 at 7° from a and 50.4 at 7° from the normal to the ab plane, with a harmonic mean of 46.3.", "The mean plasma frequency is 0.02 eV for the majority spin and 1.13 eV for the minority spin, which add in squares. In these sums the two spins have 0.00 and 0.53 states per eV and atom. With one relaxation time, the current's spin polarisation is 100%, in favour of the minority spin."]}, "run_times": {"this_property": ["r²SCAN single point with band energies, 5 runs (20 atoms, 480 k-points, spin-polarised): from 66 s (bands at 84 k-points) to 96 s (bands at 320 k-points) on 16 vCPUs (AMD EPYC), summing to 6.7 min.", "BoltzTraP2, band interpolation and Boltzmann transport, 3 runs (20 atoms, 15 bands): from 3 s (84 irreducible k-points) to 7 s (534 irreducible k-points) on 4 vCPUs (Intel Xeon), summing to 14 s.", "Together these used 1.8 vCPU-hours."]}}